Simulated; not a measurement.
{"formula": "CsNa2Pu2Br7", "space_group": "I4/mmm", "property": "relaxed structure and formation energy", "method": {"name": "r²SCAN+rVV10", "program": "dft", "known_error": "On compounds of Pa to Cm in our tests, with or without rVV10, it missed over 50 measured formation enthalpies by 0.07 to 0.08 eV per atom and 147 volumes by 2.2% on average."}, "notes": ["A learned potential took the relaxation's first steps, and DFT finished it. No distortion of lower symmetry was looked for, except any that an order of spins or orbitals brings, so the crystal may be unstable against one.", "The hull is built from a list of measured and predicted phases of these elements, in the same method. Most of those were relaxed by a learned potential and then loosely by DFT, which in a few left the potential's cell as it was.", "In our tests the cohesive energies of Th to Cm missed by up to 1 eV per atom.", "The density takes Pu's mass number as 244.", "A label such as Br1 counts that element's sites, in the structure's order.", "The formation energy is relative to bcc Cs, bcc Na, distorted δ-Pu (not its usual form, antiferromagnetic in r²SCAN+rVV10, unlike the real metal) and solid Br₂.", "Our list of phases has no other structure of this formula, so none was compared.", "A partly filled 5f shell has several states in r²SCAN, and a calculation can end in one that is up to 0.1 eV per atom above the lowest, with another gap and another ranking of the magnetic orders. In our tests, r²SCAN's volumes for metals with moments on plutonium ran from 6% too small to 10% too large. In our tests, r²SCAN put plutonium's dihalides, Pu₂Cl₅ and Pu₂Br₅ 50 to 150 meV per atom below mixtures of the metal and the trihalide. That is doubtful, since a study of the phase diagram of Pu and PuCl₃ found no lower chloride (Los Alamos report LADC-5728).", "The moments on plutonium are the spins alone, without the orbital moment, which opposes the spin and is usually as large or larger. The real moments on plutonium, and their order, may be quite different, and in many such metals they vanish. With five 5f electrons plutonium's real moment is about 1 μB at most, and with six it is zero, so a larger spin here doesn't mean a larger real moment.", "Plutonium has no stable isotope, so this crystal is radioactive.", "Without a U, r²SCAN+rVV10 can turn an insulating oxide or halide with moments into a metal.", "r²SCAN+rVV10 can give a metal moments that are too large, or that the real one lacks, and can choose the wrong order."], "caution": "Some of these results are doubtful; see the notes after them.", "structure": {"cell": {"a": 5.923, "c": 23.374}, "sites": [["Cs", "2a", 0, 0, 0], ["Na", "4d", 0, 0.5, 0.25], ["Pu", "4e", 0, 0, 0.375], ["Br", "2b", 0, 0, 0.5], ["Br", "4e", 0, 0, 0.2469], ["Br", "8g", 0, 0.5, 0.1208]], "relaxed_in": "r²SCAN+rVV10", "before_relaxation": {"source": "a calculated one from the Alexandria database", "space_group": "I4/mmm", "cell": {"a": 5.963, "c": 24.24}, "sites": [["Cs", "2a", 0, 0, 0], ["Na", "4d", 0, 0.5, 0.25], ["Pu", "4e", 0, 0, 0.3781], ["Br", "2b", 0, 0, 0.5], ["Br", "4e", 0, 0, 0.2541], ["Br", "8g", 0, 0.5, 0.1215]]}}, "values": {"formation_energy_eV_per_atom": -1.801, "energy_above_hull_meV_per_atom": 56, "cohesive_energy_eV_per_atom": 3.54, "band_gap_eV": 0.0, "states_at_fermi_level_per_eV_per_atom": 0.04, "unenhanced_sommerfeld_coefficient_mJ_per_K2_per_mol_of_atoms": 0.09, "density_g_per_cm3": 4.97, "volume_Å3_per_atom": 34.17, "magnetic_order": "ferromagnetic", "kind_of_order_is_decided_in_this_method": false, "net_moment_μB_per_formula_unit": 12.0, "formation_energy_with_spin_orbit_eV_per_atom": -1.742, "band_gap_with_spin_orbit_eV": 0.0, "states_at_fermi_level_with_spin_orbit_per_eV_per_atom": null, "dimensions_of_bonding": 3, "is_polar": false, "nearest_neighbours_Å": {"Pu–Br": 2.92, "Na–Br": 2.96, "Cs–Br": 4.09}, "neighbours": {"Cs": "12 Br (8 at 4.09 and 4 at 4.19 Å) [CsBr₁₂ cuboctahedron]", "Na": "6 Br (4 at 2.96 and 2 at 3.02 Å) [NaBr₆ octahedron]", "Pu": "6 Br (1 at 2.92, 4 at 2.96 and 1 at 2.99 Å) [PuBr₆ octahedron]", "Br1": "2 Pu at 2.92 Å (180° apart) and 4 Cs at 4.19 Å", "Br2": "4 Na at 2.96 Å and 1 Pu at 2.99 Å", "Br3": "2 Pu at 2.96 Å, 1 Na at 3.02 Å and 2 Cs at 4.09 Å"}, "lowest_mixture_of_other_formulas": [{"formula": "Cs4Pu6Br19", "space_group": "I23", "share_of_atoms": 0.604, "formation_energy_eV_per_atom": -1.986, "structure_is_from": "Alexandria"}, {"formula": "NaBr", "space_group": "Fm-3m", "share_of_atoms": 0.333, "formation_energy_eV_per_atom": -1.8, "structure_is_from": "the Materials Project"}, {"formula": "Pu", "share_of_atoms": 0.033}, {"formula": "Pu3Br7", "space_group": "P6_3mc", "share_of_atoms": 0.03, "formation_energy_eV_per_atom": -1.907, "structure_is_from": "Alexandria"}], "energy_above_that_mixture_meV_per_atom": 56}, "notes_on_the_results": {"notes": ["The values with spin–orbit coupling rest on a further run, with no atom moved and the spins started along c. All the others leave it out. With Pa to Cm we haven't tested the coupling's effect on the formation energy against measurement, and it can differ much between functionals and between programs. The states vary steeply with energy near the Fermi level, so their average can be far from the density at that level itself.", "The states at the Fermi level are averaged over about 0.1 eV. Its bands overlap so little that this average may be what gives it most of them, so they and the Sommerfeld coefficient are only rough.", "Through its 6 Br, Na shares edges with 4 Na and 4 Pu, and corners with 4 Na (Na–Br–Na 177°). Through its 6 Br, Pu shares edges with 4 Na, and corners with 5 Pu (Pu–Br–Pu 176 to 180°). That count leaves out Cs.", "The magnetic order is undecided, since an order that lay near or below parallel spins in rougher runs has no final run on this structure.", "A distortion to a lower symmetry strains the crystal by up to 0.3% and shifts atoms by up to 0.02 Å, which is averaged out in the structure that is given.", "Any gap is under 0.05 eV, as the valence and conduction bands touch or nearly do. They are at most 0.01 eV apart. DFT can miss strong correlation in the 5f bands of plutonium, so the real states at the Fermi level may be quite different.", "With spin–orbit coupling it has no gap, as the valence and conduction bands, of both spins together, overlap by at least 0.02 eV. Without it there is none, as they touch."]}, "run_times": {"relaxation_and_ground_state": ["The learned potential PET-OMat, first guess at the structure, which DFT may not use (12 atoms): 12 s on 4 vCPUs (AMD EPYC).", "r²SCAN+rVV10 single point, 5 runs (12 atoms, spin-polarised): from 21 s (75 k-points, light settings) to 38 s (25 k-points) on 4 vCPUs (AMD EPYC), summing to 2.3 min.", "r²SCAN+rVV10 single point, 10 runs (spin-polarised): from 18 s (24 atoms, 32 k-points, light settings) to 3.0 min (24 atoms, 36 k-points, light settings) on 16 vCPUs (AMD EPYC), summing to 8.1 min.", "r²SCAN+rVV10 relaxation, 6 runs (spin-polarised): from 42 s (12 atoms, 243 k-points, 2 steps) to 11 min (24 atoms, 144 k-points, 3 steps) on 16 vCPUs (AMD EPYC), summing to 24 min.", "r²SCAN+rVV10 single point with band energies, 4 runs (12 atoms, 243 k-points, spin-polarised): from 75 s (bands at 9 k-points) to 94 s (bands at 148 k-points) on 16 vCPUs (AMD EPYC), summing to 5.6 min.", "r²SCAN+rVV10 single point with density of states (12 atoms, 60 k-points, 480-point k-mesh for the density of states, spin-polarised): 48 s on 16 vCPUs (AMD EPYC).", "r²SCAN+rVV10+SOC single point with density of states (12 atoms, 60 k-points, 480-point k-mesh for the density of states): 4.9 min on 16 vCPUs (AMD EPYC).", "r²SCAN+rVV10+SOC single point with band energies (12 atoms, 60 k-points, bands at 15 k-points): 3.4 min on 16 vCPUs (AMD EPYC).", "Together these used 13 vCPU-hours."]}}